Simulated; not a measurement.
{"formula": "Ag2Ga2Se3S", "space_group": "C2", "property": "point defect", "of": {"defect": "interstitial H"}, "method": {"name": "HSE06 supercell at one k-point, with the atoms held where r²SCAN left them after a search in PBEsol, and corrected for its size", "program": "VASP 6.6.1, with our DFT code for the band gap and the permittivities, and pydefect 0.10.1 for the correction", "known_error": "Hydrogen's levels were 0.09 eV from measured ones on average in eight semiconductors."}, "notes": ["Charges from +1 to −1 were calculated, in a supercell of 48 atoms whose images lie 10.9 Å apart. There, at one mean-value k-point, away from Γ, VASP relaxed twelve defect structures with PBEsol, and then, with r²SCAN, the best at each charge that the defect held. A relaxation stops, often at its first step in the second functional, once it is predicted to gain under 4 meV more in the first or 8 meV in the second, and that gain is counted. One that runs out of steps may have up to 50 meV left. The size correction (after Kumagai and Oba) uses a static permittivity of 10.1 to 10.4 by axis.", "Only its likeliest places were calculated, so a lower one may have been missed. Only the nearest neighbours are listed, so longer bonds may be left out.", "The remaining notes are on the crystal's structure and ground state.", "r²SCAN puts Cu's and Ag's filled d levels too high, so such a compound's gap is typically 0.6 to 1.1 eV too narrow, and can close."], "values": {"host_band_gap_eV": 1.64, "stable_charges": [1, -1], "transition_levels": [{"charges": "+1/-1", "above_valence_band_eV": 1.51, "below_conduction_band_eV": 0.14}]}, "structure": {"cell": {"a": 12.29, "b": 6.011, "c": 5.883, "beta": 118.43}, "sites": [["Ag", "4c", 0.1139, 0, 0.8276], ["Ga", "4c", 0.1246, 0.4961, 0.3764], ["Se", "2a", 0, 0.7206, 0], ["Se", "4c", 0.2429, 0.2359, 0.2699], ["S", "2b", 0, 0.3002, 0.5]], "relaxed_in": "r²SCAN", "starting_structure": "a calculated one from the Materials Project"}, "ground_state": {"method": "r²SCAN", "program": "our DFT code", "energy_above_hull_meV_per_atom": 2, "magnetic_order": "none"}, "notes_on_the_results": {"notes": ["VASP then ran HSE06 on three of the defect's structures and on the perfect cell, with the atoms held. Those are the states that were stable in r²SCAN or might become so, and the hybrid hasn't tested any other charge. The valence-band top is the perfect cell's highest level, moved by r²SCAN's step from its k-point to the true top, and the gap of 1.6 eV is HSE06's by our DFT code.", "As the Fermi level rises through the gap, the defect's charge goes from +1 to −1. (+1/−1) lies 1.51 eV above the valence-band top and 0.14 eV below the conduction-band bottom. It takes more than one electron at once (negative U), and there the charge 0 lies 0.12 eV higher by a hydrogen-like estimate.", "Counting from the valence-band top, the study from r²SCAN's energies, in the same gap, has (+1/−1) at 1.41 eV.", "At a charge of +1, it has 1 S at 1.39 Å, and one Ag atom has moved 0.9 Å away from it. At a charge of −1, it has 1 Ga at 1.59 Å, and one Ga atom has moved 0.9 Å towards it."]}, "run_times": {"this_property": ["Our DFT code, r²SCAN single point (8 atoms, 60 k-points): 11 s on 4 vCPUs (AMD EPYC).", "Our DFT code, HSE06 single point with band energies (8 atoms, 75 k-points, bands at 1 k-point): 1.7 min on 16 vCPUs (AMD EPYC).", "Our DFT code, r²SCAN single point with band energies (8 atoms, 5×5×5 k-mesh, bands at 4 k-points): 20 s on 4 vCPUs (AMD EPYC).", "Our DFT code, r²SCAN DFPT Γ-point phonons, permittivity and Born charges with their ground state (8 atoms, 135 k-points, 594-point k-mesh for the density and further k-points of its own for the field's response): 5.2 min on 16 vCPUs (AMD EPYC).", "pydefect, finite-size charge corrections, 14 runs: 2 to 3 s each on 4 vCPUs (AMD EPYC), summing to 29 s.", "Its runs, timed or not, include those on the perfect crystal, and the semilocal search for the defect's structures."]}}